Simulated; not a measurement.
{"formula": "Li6AsS5I", "space_group": "Cc", "property": "infrared spectrum", "method": {"name": "r²SCAN, from the harmonic vibrations at Γ and the Born charges", "program": "dft", "known_error": "In our tests of r²SCAN on 200 measured infrared and Raman lines of 41 crystals, half of the frequencies were within 1.6% and nine in ten within 7%, soft ones worst, but no intensity was compared with a measurement."}, "notes": ["By symmetry, the optical modes are 37A′ + 38A″, seen in both Raman and infrared spectra.", "Only a few kinds of bond are examined in naming a mode's motion, so it may also stretch others.", "The lines are at their harmonic, transverse frequencies. Stability away from Γ wasn't calculated. Intensities are areas, averaged over directions and for a mole of the formula as it's written. A relative one has the largest as 100. Brackets give the direction of the field that is absorbed. Only the main shares of the kinetic energy are given.", "The values leave out spin–orbit coupling.", "The remaining notes are on the crystal's structure and ground state.", "The gap in r²SCAN is typically 20 to 30% too narrow, by our tests.", "With spin–orbit coupling a gap in r²SCAN is usually too narrow, so it needn't be nearer the real one than the gap without."], "caution": "Some of these results are doubtful; see the notes after them.", "values": {"infrared_active_lines": 75, "strongest_line_cm-1": 433, "its_intensity_km_per_mol": 449, "total_intensity_km_per_mol": 4260, "highest_polar_longitudinal_frequency_cm-1": 490, "lines": [{"frequency_cm-1": 49, "symmetry": "A″ (∥ b)", "relative_intensity": 0, "raman_active": true, "kinetic_energy": "I 45%, S 32%"}, {"frequency_cm-1": 50, "symmetry": "A′ (⊥ b)", "relative_intensity": 0, "raman_active": true, "kinetic_energy": "I 56%, S 25%"}, {"frequency_cm-1": 57, "symmetry": "A″ (∥ b)", "relative_intensity": 0, "raman_active": true, "kinetic_energy": "I 92%"}, {"frequency_cm-1": 65, "symmetry": "A″ (∥ b)", "relative_intensity": 0, "raman_active": true, "kinetic_energy": "I 53%, S 25%, As 17%"}, {"frequency_cm-1": 65, "symmetry": "A′ (⊥ b)", "relative_intensity": 0, "raman_active": true, "kinetic_energy": "I 36%, S 33%, As 25%"}, {"frequency_cm-1": 72, "symmetry": "A′ (⊥ b)", "relative_intensity": 2, "raman_active": true, "kinetic_energy": "I 66%, S 17%"}, {"frequency_cm-1": 73, "symmetry": "A′ (⊥ b)", "relative_intensity": 2, "raman_active": true, "kinetic_energy": "I 63%, S 18%"}, {"frequency_cm-1": 74, "symmetry": "A″ (∥ b)", "relative_intensity": 2, "raman_active": true, "kinetic_energy": "I 65%, S 17%, As 16%"}, {"frequency_cm-1": 91, "symmetry": "A″ (∥ b)", "relative_intensity": 0, "raman_active": true, "kinetic_energy": "S 68%, Li 30%", "motion": "turns AsS₄ groups"}, {"frequency_cm-1": 96, "symmetry": "A′ (⊥ b)", "relative_intensity": 1, "raman_active": true, "kinetic_energy": "S 80%, Li 16%", "motion": "turns AsS₄ groups"}, {"frequency_cm-1": 96, "symmetry": "A″ (∥ b)", "relative_intensity": 1, "raman_active": true, "kinetic_energy": "S 71%, Li 21%", "motion": "turns AsS₄ groups"}, {"frequency_cm-1": 99, "symmetry": "A″ (∥ b)", "relative_intensity": 0, "raman_active": true, "kinetic_energy": "S 58%, As 34%", "motion": "shifts AsS₄ groups"}, {"frequency_cm-1": 100, "symmetry": "A′ (⊥ b)", "relative_intensity": 0, "raman_active": true, "kinetic_energy": "S 71%, Li 27%", "motion": "turns AsS₄ groups"}, {"frequency_cm-1": 108, "symmetry": "A′ (⊥ b)", "relative_intensity": 0, "raman_active": true, "kinetic_energy": "S 72%, Li 20%", "motion": "turns AsS₄ groups"}, {"frequency_cm-1": 109, "symmetry": "A″ (∥ b)", "relative_intensity": 0, "raman_active": true, "kinetic_energy": "S 70%, Li 22%", "motion": "turns AsS₄ groups"}, {"frequency_cm-1": 122, "symmetry": "A″ (∥ b)", "relative_intensity": 2, "raman_active": true, "kinetic_energy": "Li 52%, S 37%"}, {"frequency_cm-1": 125, "symmetry": "A′ (⊥ b)", "relative_intensity": 2, "raman_active": true, "kinetic_energy": "Li 70%, S 26%"}, {"frequency_cm-1": 131, "symmetry": "A′ (⊥ b)", "relative_intensity": 5, "raman_active": true, "kinetic_energy": "S 54%, Li 26%, As 18%"}, {"frequency_cm-1": 132, "symmetry": "A″ (∥ b)", "relative_intensity": 10, "raman_active": true, "kinetic_energy": "Li 45%, S 43%"}, {"frequency_cm-1": 135, "symmetry": "A′ (⊥ b)", "relative_intensity": 5, "raman_active": true, "kinetic_energy": "S 48%, Li 37%"}, {"frequency_cm-1": 137, "symmetry": "A′ (⊥ b)", "relative_intensity": 0, "raman_active": true, "kinetic_energy": "Li 60%, S 32%"}, {"frequency_cm-1": 140, "symmetry": "A″ (∥ b)", "relative_intensity": 0, "raman_active": true, "kinetic_energy": "Li 54%, S 42%"}, {"frequency_cm-1": 148, "symmetry": "A″ (∥ b)", "relative_intensity": 2, "raman_active": true, "kinetic_energy": "S 50%, Li 43%"}, {"frequency_cm-1": 153, "symmetry": "A′ (⊥ b)", "relative_intensity": 0, "raman_active": true, "kinetic_energy": "Li 50%, S 43%"}, {"frequency_cm-1": 162, "symmetry": "A″ (∥ b)", "relative_intensity": 0, "raman_active": true, "kinetic_energy": "S 59%, Li 36%"}, {"frequency_cm-1": 169, "symmetry": "A″ (∥ b)", "relative_intensity": 0, "raman_active": true, "kinetic_energy": "Li 59%, S 37%"}, {"frequency_cm-1": 172, "symmetry": "A′ (⊥ b)", "relative_intensity": 4, "raman_active": true, "kinetic_energy": "S 71%, Li 28%", "motion": "bends AsS₄ groups"}, {"frequency_cm-1": 182, "symmetry": "A′ (⊥ b)", "relative_intensity": 18, "raman_active": true, "kinetic_energy": "S 52%, Li 45%"}, {"frequency_cm-1": 187, "symmetry": "A″ (∥ b)", "relative_intensity": 5, "raman_active": true, "kinetic_energy": "Li 47%, S 47%"}, {"frequency_cm-1": 195, "symmetry": "A″ (∥ b)", "relative_intensity": 4, "raman_active": true, "kinetic_energy": "S 69%, Li 26%", "motion": "bends AsS₄ groups"}, {"frequency_cm-1": 196, "symmetry": "A′ (⊥ b)", "relative_intensity": 2, "raman_active": true, "kinetic_energy": "S 51%, Li 41%", "motion": "bends AsS₄ groups"}, {"frequency_cm-1": 208, "symmetry": "A″ (∥ b)", "relative_intensity": 17, "raman_active": true, "kinetic_energy": "S 51%, Li 45%"}, {"frequency_cm-1": 209, "symmetry": "A′ (⊥ b)", "relative_intensity": 35, "raman_active": true, "kinetic_energy": "Li 55%, S 39%"}, {"frequency_cm-1": 212, "symmetry": "A″ (∥ b)", "relative_intensity": 16, "raman_active": true, "kinetic_energy": "S 53%, Li 36%", "motion": "bends AsS₄ groups"}, {"frequency_cm-1": 227, "symmetry": "A″ (∥ b)", "relative_intensity": 6, "raman_active": true, "kinetic_energy": "S 51%, Li 40%"}, {"frequency_cm-1": 228, "symmetry": "A′ (⊥ b)", "relative_intensity": 18, "raman_active": true, "kinetic_energy": "Li 89%"}, {"frequency_cm-1": 230, "symmetry": "A′ (⊥ b)", "relative_intensity": 43, "raman_active": true, "kinetic_energy": "Li 67%, S 32%"}, {"frequency_cm-1": 246, "symmetry": "A″ (∥ b)", "relative_intensity": 37, "raman_active": true, "kinetic_energy": "S 51%, Li 48%"}, {"frequency_cm-1": 247, "symmetry": "A′ (⊥ b)", "relative_intensity": 17, "raman_active": true, "kinetic_energy": "S 68%, Li 28%"}, {"frequency_cm-1": 258, "symmetry": "A′ (⊥ b)", "relative_intensity": 21, "raman_active": true, "kinetic_energy": "S 68%, Li 28%"}, {"frequency_cm-1": 261, "symmetry": "A″ (∥ b)", "relative_intensity": 0, "raman_active": true, "kinetic_energy": "S 64%, Li 33%"}, {"frequency_cm-1": 263, "symmetry": "A′ (⊥ b)", "relative_intensity": 17, "raman_active": true, "kinetic_energy": "S 67%, Li 30%"}, {"frequency_cm-1": 291, "symmetry": "A″ (∥ b)", "relative_intensity": 4, "raman_active": true, "kinetic_energy": "Li 80%, S 19%"}, {"frequency_cm-1": 297, "symmetry": "A′ (⊥ b)", "relative_intensity": 16, "raman_active": true, "kinetic_energy": "Li 76%, S 23%"}, {"frequency_cm-1": 299, "symmetry": "A″ (∥ b)", "relative_intensity": 0, "raman_active": true, "kinetic_energy": "Li 84%, S 16%"}, {"frequency_cm-1": 302, "symmetry": "A′ (⊥ b)", "relative_intensity": 1, "raman_active": true, "kinetic_energy": "Li 86%"}, {"frequency_cm-1": 308, "symmetry": "A″ (∥ b)", "relative_intensity": 20, "raman_active": true, "kinetic_energy": "Li 83%, S 16%"}, {"frequency_cm-1": 318, "symmetry": "A′ (⊥ b)", "relative_intensity": 17, "raman_active": true, "kinetic_energy": "Li 81%, S 19%"}, {"frequency_cm-1": 321, "symmetry": "A″ (∥ b)", "relative_intensity": 11, "raman_active": true, "kinetic_energy": "Li 82%, S 17%"}, {"frequency_cm-1": 330, "symmetry": "A′ (⊥ b)", "relative_intensity": 12, "raman_active": true, "kinetic_energy": "Li 86%"}, {"frequency_cm-1": 333, "symmetry": "A″ (∥ b)", "relative_intensity": 57, "raman_active": true, "kinetic_energy": "Li 87%"}, {"frequency_cm-1": 347, "symmetry": "A′ (⊥ b)", "relative_intensity": 85, "raman_active": true, "kinetic_energy": "Li 86%"}, {"frequency_cm-1": 347, "symmetry": "A″ (∥ b)", "relative_intensity": 7, "raman_active": true, "kinetic_energy": "Li 82%, S 18%"}, {"frequency_cm-1": 349, "symmetry": "A′ (⊥ b)", "relative_intensity": 73, "raman_active": true, "kinetic_energy": "Li 87%"}, {"frequency_cm-1": 356, "symmetry": "A″ (∥ b)", "relative_intensity": 13, "raman_active": true, "kinetic_energy": "Li 67%, S 33%"}, {"frequency_cm-1": 376, "symmetry": "A′ (⊥ b)", "relative_intensity": 0, "raman_active": true, "kinetic_energy": "Li 84%"}, {"frequency_cm-1": 377, "symmetry": "A″ (∥ b)", "relative_intensity": 14, "raman_active": true, "kinetic_energy": "Li 81%, S 17%"}, {"frequency_cm-1": 385, "symmetry": "A′ (⊥ b)", "relative_intensity": 0, "raman_active": true, "kinetic_energy": "S 93%", "motion": "stretches As–S symmetrically"}, {"frequency_cm-1": 386, "symmetry": "A″ (∥ b)", "relative_intensity": 4, "raman_active": true, "kinetic_energy": "S 55%, Li 43%"}, {"frequency_cm-1": 387, "symmetry": "A′ (⊥ b)", "relative_intensity": 2, "raman_active": true, "kinetic_energy": "Li 82%, S 17%"}, {"frequency_cm-1": 393, "symmetry": "A″ (∥ b)", "relative_intensity": 1, "raman_active": true, "kinetic_energy": "Li 64%, S 31%"}, {"frequency_cm-1": 403, "symmetry": "A′ (⊥ b)", "relative_intensity": 8, "raman_active": true, "kinetic_energy": "S 45%, Li 37%, As 17%", "motion": "stretches As–S antisymmetrically"}, {"frequency_cm-1": 406, "symmetry": "A′ (⊥ b)", "relative_intensity": 3, "raman_active": true, "kinetic_energy": "S 47%, Li 34%, As 19%", "motion": "stretches As–S antisymmetrically"}, {"frequency_cm-1": 408, "symmetry": "A″ (∥ b)", "relative_intensity": 8, "raman_active": true, "kinetic_energy": "Li 55%, S 34%"}, {"frequency_cm-1": 413, "symmetry": "A″ (∥ b)", "relative_intensity": 2, "raman_active": true, "kinetic_energy": "S 52%, Li 32%, As 17%", "motion": "stretches As–S antisymmetrically"}, {"frequency_cm-1": 417, "symmetry": "A′ (⊥ b)", "relative_intensity": 27, "raman_active": true, "kinetic_energy": "S 51%, As 28%, Li 21%", "motion": "stretches As–S antisymmetrically"}, {"frequency_cm-1": 418, "symmetry": "A″ (∥ b)", "relative_intensity": 7, "raman_active": true, "kinetic_energy": "S 45%, Li 29%, As 26%", "motion": "stretches As–S antisymmetrically"}, {"frequency_cm-1": 424, "symmetry": "A″ (∥ b)", "relative_intensity": 5, "raman_active": true, "kinetic_energy": "Li 44%, S 33%, As 22%"}, {"frequency_cm-1": 426, "symmetry": "A′ (⊥ b)", "relative_intensity": 65, "raman_active": true, "kinetic_energy": "Li 44%, S 34%, As 22%"}, {"frequency_cm-1": 433, "symmetry": "A′ (⊥ b)", "relative_intensity": 100, "raman_active": true, "kinetic_energy": "Li 56%, S 26%, As 18%"}, {"frequency_cm-1": 446, "symmetry": "A″ (∥ b)", "relative_intensity": 54, "raman_active": true, "kinetic_energy": "Li 77%, S 17%"}, {"frequency_cm-1": 455, "symmetry": "A′ (⊥ b)", "relative_intensity": 13, "raman_active": true, "kinetic_energy": "Li 80%"}, {"frequency_cm-1": 455, "symmetry": "A″ (∥ b)", "relative_intensity": 12, "raman_active": true, "kinetic_energy": "Li 53%, S 32%"}, {"frequency_cm-1": 474, "symmetry": "A′ (⊥ b)", "relative_intensity": 6, "raman_active": true, "kinetic_energy": "Li 96%"}, {"frequency_cm-1": 490, "symmetry": "A″ (∥ b)", "relative_intensity": 0, "raman_active": true, "kinetic_energy": "Li 84%"}]}, "structure": {"cell": {"a": 12.545, "b": 7.163, "c": 12.637, "beta": 108.96}, "sites": [["Li", "4a", 0, 0.0018, 0], ["Li", "4a", 0.0149, 0.4807, 0.4997], ["Li", "4a", 0.0173, 0.333, 0.2], ["Li", "4a", 0.1866, 0.249, 0.9214], ["Li", "4a", 0.2069, 0.01, 0.6928], ["Li", "4a", 0.2886, 0.4183, 0.1873], ["As", "4a", 0.2501, 0.2443, 0.4528], ["S", "4a", 0.067, 0.2352, 0.3941], ["S", "4a", 0.1232, 0.2519, 0.0802], ["S", "4a", 0.3036, 0.4925, 0.3855], ["S", "4a", 0.3125, 0.0025, 0.8926], ["S", "4a", 0.314, 0.2533, 0.6343], ["I", "4a", 0.0063, 0.2505, 0.6951]], "relaxed_in": "r²SCAN", "starting_structure": "a calculated one from the Materials Cloud three-dimensional crystals database, as copied in the data set Massive Atomic Diversity"}, "ground_state": {"method": "r²SCAN", "program": "dft", "energy_above_hull_meV_per_atom": 0, "magnetic_order": "none"}, "notes_on_the_results": {"notes": ["The second strongest line, at 347 cm⁻¹, is 85% as strong as the strongest, so a small error could make them change places.", "The Born charges, as means over directions and each element's atoms, are 1.04 for Li, 2.62 for As, −1.54 for S and −1.19 for I. A line's dipole needn't follow from the mean Born charges, since their principal values run from −2.19 to −0.97 for S.", "The remaining notes are on the crystal's structure and ground state.", "The competing phase LiI in space group P6_3mc has its ions in tetrahedra, and isn't the usual form, which is rock salt."]}, "run_times": {"this_property": ["r²SCAN DFPT Γ-point phonons, permittivity and Born charges with their ground state (26 atoms, 32 k-points, further k-points of its own for the field's response): 2.9 min on 16 vCPUs (Intel Xeon)."]}}